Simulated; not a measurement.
{"subject": "A step of wet etching: the Si–H bond of SiH(GeH₃)F–H, attacked in water by F⁻, with 3 further water molecules", "context": "The cluster is a free molecule that stands for one site of SiGe, with no lattice to hold it. The etchant is met in ammonium fluoride and buffered HF. Clusters and etchants are crossed systematically, so this needn't be a workable etch, and one step's rate isn't a film's etch rate.", "cluster_smiles": "F[SiH:1]([GeH3])[H:2]", "etchant_smiles": "[F-:3]", "numbered_atoms": "1 is the centre, 2 leaves it, and 3 or an atom like it attacks. Protons on N, O, S and halogens are free to move, so the names are of the starting forms.", "total_charge": -1, "method": {"search": "A learned potential (OrbMol-v2), with a correction for the solvent that we fitted to DFT, searched at random for the complexes, intermediates and saddles, with protons passing directly or by way of the other molecules. It kept only paths on which the named etchant breaks the named bond, though a water may bind the centre too, and which leave the cluster's other bonds whole. So an attack by another of the molecules, on another bond or on a capping group may be faster. Most of that search ran on a quicker network that we taught to copy the potential, which then refined the lowest. All structures are closed shells, so no path by way of radicals, or of the solid's own electrons and holes, was searched.", "structures_and_vibrations": "B3LYP-D4 in PySCF, in a C-PCM continuum of water with SMD's radii (but at least 2 Å for metals), then converged the lowest candidates, followed each saddle downhill to both its ends by relaxations in short steps, and gave the vibrations, by differences of its forces. Its basis is def2-SVP on H to F, and def2-TZVP on heavier atoms without the main groups' f functions, with diffuse functions on N, chalcogens and halogens. Every structure, vibration and energy here is from DFT or beyond. ", "energies": "Final energies are single points by PySCF, in the def2-TZVPD basis with density fitting, in SMD's continuum of water at 25 °C, with SMD18's radii for Br and I and at least 2 Å for each metal. Elements past Kr have def2's scalar-relativistic core potentials, and there is no other relativity, no spin–orbit coupling and no counterpoise correction. The second continuum is C-PCM, with 1.2 times the van der Waals radii (1.32 Å for H, and at least 2.4 Å for metals) and no surface tensions. The values in a vacuum are on the same structures. There most ions with two or more negative charges don't bind their last electrons, which only the basis holds in. CCSD(T) is a composite estimate of its basis limit in a vacuum, with ωB97M-V's solvation energy added: Hartree–Fock in quadruple zeta, MP2's correlation extrapolated from triple and quadruple zeta (both by PySCF), and Psi4's DLPNO-CCSD(T) less its local MP2 in triple zeta, with its normal cut-offs, but for a tight one on pairs and looser ones on triples. The bases are jun-cc-pV(n+d)Z for H, B to F and Al to Cl, cc-pwCVnZ for the d block, and aug-cc-pwCVnZ less its highest diffuse shell for the heavier p block, with core potentials from Cu on. The d block's outer cores and the heavier p block's d shells are correlated, and other cores are frozen. On 14 small reactions of ours, the local approximation was 0.014 eV (0.6% of their mean size) from canonical CCSD(T) on average, and at most 0.04 eV (3%), and bound every complex a little too weakly.", "charges_and_bond_orders": "Charges, Wiberg's bond orders (both in intrinsic atomic orbitals) and frontier levels are ωB97M-V's in SMD. Atoms are numbered by their lines in that point's own structure, and angles are in degrees.", "free_energies": "A free energy adds to each method's energy the zero-point and thermal terms of a rigid rotor and harmonic oscillator, with Grimme's free-rotor entropy for soft modes, at 1 mol/L. Each state is the lowest arrangement that was found for it, with no symmetry number or entropy of conformers, so values are for one bond. Changes of conformer and of hydrogen bonds, the moves of protons away from an intermediate's centre or within the reactants' and products' complexes, and a metal's uptake of water are all taken to be fast.", "barriers_and_rates": "The barrier is the largest rise in free energy along the path, from the separate reactants, their complex, or any intermediate that is reached before that rise's top. B3LYP-D4, with estimated thermal terms, judges which minima off the path are so reached. But where such a minimum seemed deep enough to raise the barrier, and its way in lay within about 30 kJ/mol of that top, ωB97M-V at 25 °C settles it for all methods. Every method's barrier is along the path that is lowest by ωB97M-V, which needn't be its own lowest. Rates are Eyring's, with no tunnelling or recrossing. The continuum is that of pure water at 25 °C at every temperature, which is a rough stand-in for a hot or concentrated bath, and its own entropy is counted in the energy. Bringing molecules together costs a gas's entropy here, so a barrier from the separate reactants probably grows too fast with temperature, by roughly 15 kJ/mol in 100 K, and these rates give no reliable activation energy."}, "known_errors": "These calculations missed their check against measurements, in every method. On 31 measured rates of molecules in water, ωB97M-V's barriers are 13 kJ/mol (17%) off on average, which is over a hundredfold in rate. It orders 49 of 53 clearly different pairs of molecules' rates rightly, but its differences are about as far off as the measured ones are large. Against 19 etch rates of Si, Ge and their compounds, each taken as one site's barrier, it's 27 kJ/mol (30%) off, and orders only 16 of 21 clear pairs rightly, so it doesn't predict selectivities. Its 22 activation energies are 30 kJ/mol (51%) too low on average. No molecule tested an oxidation, fluoride's attack on Si, or any bond of Si or Ge but Si–O, and nothing tested HfO₂, ZrO₂, a low-k film or any III–V compound but AlN. For Si–Si and Si–H bonds, ωB97M-V's barriers are 4 kJ/mol (5%) off on average against five etch rates of silicon, in baths with no oxidant. In our own tests, three new searches in place of the one, with an earlier and less thorough way of following them up, moved 102 barriers by 4 kJ/mol (6%) on average, 13 of them by over 10, and by at most 26. Converging and vibrating the structures again in a triple-zeta basis on every atom moved 21 smaller cases' barriers by 1.2 kJ/mol (1.4%) on average, and by at most 4. The forces leave out the grid's response. Adding it, on a finer grid, moved 34 structures' free energies by 0.3 kJ/mol on average (0.4% of a typical barrier), and by at most 3.", "separate_reactants": {"about": "The zero of every level is the cluster alone at 1 mol/L, and the etchant together with its waters at 1 mol/L, each in the continuum.", "cluster": {"centre": "Si2", "centre's_charge": 0.96, "centre's_neighbours": [{"atoms": "Si2–H4", "group": "H, which leaves", "length_ang": 1.482, "bond_order": 0.92, "charge": -0.16}, {"atoms": "Si2–F1", "group": "F", "length_ang": 1.641, "bond_order": 0.6, "charge": -0.6, "hydrogen_bonds_accepted": 0, "angle_from_the_leaving_atom": 106}, {"atoms": "Si2–Ge3", "group": "GeH₃", "length_ang": 2.388, "bond_order": 0.97, "charge": 0.2, "angle_from_the_leaving_atom": 113}, {"atoms": "Si2–H5", "group": "H", "length_ang": 1.482, "bond_order": 0.92, "charge": -0.16, "angle_from_the_leaving_atom": 110}], "highest_filled_eV": -10.091, "lowest_empty_eV": 0.988}, "etchant_with_its_waters": {"molecules": "F⁻ + 3 H₂O", "highest_filled_eV": -11.043, "imaginary_modes_counted_as_real_per_cm": ["44i"]}}, "mechanism": "associative: the centre takes a new group, and the bond breaks afterwards", "lowest_path_found": [{"point": "held point 1", "what": "No lower saddle was found for this part, in which Si2–F5 forms. In its place this is the structure relaxed with Si2–F5 held apart, from which DFT falls to the bonded side when it's let go.", "force_left_on_that_bond_eV_per_ang": 0.1, "free_energy_at_25_C_kJ_per_mol": {"ωB97M-V": 30.7, "PBE0-D3(BJ)": 32.0, "r²SCAN-D4": 29.5, "LC-ωPBE-D3(BJ)": 31.4, "CCSD(T)": 33.3, "ωB97M-V in C-PCM": 38.0}, "energy_without_thermal_terms_by_ωB97M-V_kJ_per_mol": -24.7, "centre": "Si2", "centre's_charge": 0.94, "centre's_neighbours": [{"atoms": "Si2–H4", "group": "H, which leaves", "length_ang": 1.479, "bond_order": 0.92, "charge": -0.16}, {"atoms": "Si2–F1", "group": "F", "length_ang": 1.647, "bond_order": 0.59, "charge": -0.6, "hydrogen_bonds_accepted": 0, "angle_from_the_leaving_atom": 105}, {"atoms": "Si2–Ge3", "group": "GeH₃", "length_ang": 2.389, "bond_order": 0.97, "charge": 0.19, "angle_from_the_leaving_atom": 114}, {"atoms": "Si2–F5", "group": "F", "length_ang": 3.277, "bond_order": 0.03, "charge": -0.69, "hydrogen_bonds_accepted": 3, "angle_from_the_leaving_atom": 70}, {"atoms": "Si2–H9", "group": "H", "length_ang": 1.479, "bond_order": 0.92, "charge": -0.16, "angle_from_the_leaving_atom": 111}], "other_imaginary_modes_counted_as_real_per_cm": ["27i"]}, {"point": "intermediate 1", "what": "an adduct", "molecules": "GeSiH₅F₂⁻ + 3 H₂O", "free_energy_at_25_C_kJ_per_mol": {"ωB97M-V": -0.7, "PBE0-D3(BJ)": 5.2, "r²SCAN-D4": 0.9, "LC-ωPBE-D3(BJ)": 6.3, "CCSD(T)": 6.1, "ωB97M-V in C-PCM": -4.9}, "energy_without_thermal_terms_by_ωB97M-V_kJ_per_mol": -68.3, "centre": "Si2", "centre's_charge": 1.0, "centre's_neighbours": [{"atoms": "Si2–H4", "group": "H, which leaves", "length_ang": 1.486, "bond_order": 0.9, "charge": -0.2}, {"atoms": "Si2–F1", "group": "F", "length_ang": 1.749, "bond_order": 0.44, "charge": -0.69, "hydrogen_bonds_accepted": 0, "angle_from_the_leaving_atom": 92}, {"atoms": "Si2–Ge3", "group": "GeH₃", "length_ang": 2.402, "bond_order": 0.94, "charge": 0.14, "angle_from_the_leaving_atom": 120}, {"atoms": "Si2–F5", "group": "F", "length_ang": 1.868, "bond_order": 0.35, "charge": -0.64, "hydrogen_bonds_accepted": 2, "angle_from_the_leaving_atom": 87}, {"atoms": "Si2–H9", "group": "H", "length_ang": 1.486, "bond_order": 0.9, "charge": -0.2, "angle_from_the_leaving_atom": 120}]}, {"point": "saddle 1", "what": "Between the two ends of its descents, Si2–O7 forms, Si2–H4 breaks, H14 moves from O6 to H4 and H16 moves from O7 to O6.", "unstable_mode_per_cm": "576i", "that_mode_mostly_changes": ["O6–H14", "Si2–H4"], "free_energy_at_25_C_kJ_per_mol": {"ωB97M-V": 94.8, "PBE0-D3(BJ)": 88.7, "r²SCAN-D4": 76.0, "LC-ωPBE-D3(BJ)": 100.3, "CCSD(T)": 103.2, "ωB97M-V in C-PCM": 92.6}, "energy_without_thermal_terms_by_ωB97M-V_kJ_per_mol": 41.9, "centre": "Si2", "centre's_charge": 1.27, "centre's_neighbours": [{"atoms": "Si2–H4", "group": "H₂, which leaves", "length_ang": 2.072, "bond_order": 0.19, "charge": -0.25}, {"atoms": "Si2–F1", "group": "F", "length_ang": 1.661, "bond_order": 0.55, "charge": -0.62, "hydrogen_bonds_accepted": 0, "angle_from_the_leaving_atom": 176}, {"atoms": "Si2–Ge3", "group": "GeH₃", "length_ang": 2.386, "bond_order": 0.94, "charge": 0.18, "angle_from_the_leaving_atom": 81}, {"atoms": "Si2–F5", "group": "F", "length_ang": 1.636, "bond_order": 0.6, "charge": -0.59, "hydrogen_bonds_accepted": 0, "angle_from_the_leaving_atom": 79}, {"atoms": "Si2–H9", "group": "H", "length_ang": 1.472, "bond_order": 0.88, "charge": -0.18, "angle_from_the_leaving_atom": 81}], "other_changing_bonds": [{"atoms": "H4–H14", "length_ang": 0.918, "bond_order": 0.59}, {"atoms": "O6–H14", "length_ang": 1.387, "bond_order": 0.29}]}, {"point": "the products' complex", "molecules": "GeSiH₅OF₂⁻ + H₂ + 2 H₂O", "free_energy_at_25_C_kJ_per_mol": {"ωB97M-V": -84.9, "PBE0-D3(BJ)": -69.6, "r²SCAN-D4": -86.2, "LC-ωPBE-D3(BJ)": -73.7, "CCSD(T)": -80.0, "ωB97M-V in C-PCM": -94.6}, "energy_without_thermal_terms_by_ωB97M-V_kJ_per_mol": -129.0, "centre": "Si2", "centre's_charge": 1.36, "centre's_neighbours": [{"atoms": "Si2–H4", "group": "H₂, which leaves", "length_ang": 3.765, "bond_order": 0, "charge": -0.0}, {"atoms": "Si2–F1", "group": "F", "length_ang": 1.77, "bond_order": 0.42, "charge": -0.64, "hydrogen_bonds_accepted": 1}, {"atoms": "Si2–Ge3", "group": "GeH₃", "length_ang": 2.404, "bond_order": 0.88, "charge": 0.1}, {"atoms": "Si2–F5", "group": "F", "length_ang": 1.755, "bond_order": 0.45, "charge": -0.67, "hydrogen_bonds_accepted": 0}, {"atoms": "Si2–O8", "group": "OH", "length_ang": 1.696, "bond_order": 0.68, "charge": -0.89, "hydrogen_bonds_accepted": 1}, {"atoms": "Si2–H9", "group": "H", "length_ang": 1.486, "bond_order": 0.85, "charge": -0.23}]}], "barrier": {"at_25_C_kJ_per_mol": {"ωB97M-V": 95.5, "PBE0-D3(BJ)": 88.7, "r²SCAN-D4": 76.0, "LC-ωPBE-D3(BJ)": 100.3, "CCSD(T)": 103.2, "ωB97M-V in C-PCM": 97.5}, "range_over_the_methods_kJ_per_mol": 27.2, "that_range_as_percent_of_ωB97M-V's_barrier": 28, "by_ωB97M-V_it_runs": "from intermediate 1 to saddle 1", "its_parts_by_ωB97M-V_kJ_per_mol": {"energy_in_a_vacuum": 113.0, "the_continuum": -2.7, "zero_point_energy": -14.5, "thermal_enthalpy": -0.9, "minus_T_times_entropy": 0.6}, "the_same_rise_by_the_structures'_B3LYP-D4_kJ_per_mol": 91.4}, "rates": [{"celsius": 25, "barrier_by_ωB97M-V_kJ_per_mol": 95.5, "log10_of_the_rate_per_second_with_1_mol_per_L_of_etchant": {"ωB97M-V": -3.9, "PBE0-D3(BJ)": -2.7, "r²SCAN-D4": -0.5, "LC-ωPBE-D3(BJ)": -4.8, "CCSD(T)": -5.3, "ωB97M-V in C-PCM": -4.3}, "log10_of_the_dilute_rate_constant_from_the_separate_reactants_by_ωB97M-V_L_per_mol_s": -3.8}, {"celsius": 80, "barrier_by_ωB97M-V_kJ_per_mol": 105.0, "log10_of_the_rate_per_second_with_1_mol_per_L_of_etchant": {"ωB97M-V": -2.7, "PBE0-D3(BJ)": -1.8, "r²SCAN-D4": 0.1, "LC-ωPBE-D3(BJ)": -3.5, "CCSD(T)": -3.9, "ωB97M-V in C-PCM": -2.3}}], "no_reactants'_complex": "By ωB97M-V at 25 °C, the lowest that was found lies above both the separate reactants and a saddle or held point that leads on from it, so it's left out, and the path starts from the separate reactants.", "net_reaction": {"about": "That bond's reaction with the neutral reagent, between separate molecules in the continuum with no explicit water, each at 1 mol/L but for water, which is pure. Against eight measured equilibria, ωB97M-V's net reactions are 28 kJ/mol (109%) too favourable for the four in which HF replaces a borate's OH, and 6 (47%) off on average for the rest. Against the NBS tables (Wagman et al., J. Phys. Chem. Ref. Data 11, Suppl. 2, 1982), ωB97M-V in SMD hydrates a lone HF 14 kJ/mol (43%) too weakly, and a water 4 kJ/mol (16%) too strongly, which by itself makes the side with HF too high.", "smiles": "F + F[SiH2][GeH3] >> F[SiH](F)[GeH3] + [H][H]", "free_energy_at_25_C_kJ_per_mol": {"ωB97M-V": -110.1, "PBE0-D3(BJ)": -100.7, "r²SCAN-D4": -116.4, "LC-ωPBE-D3(BJ)": -104.2, "CCSD(T)": -109.0, "ωB97M-V in C-PCM": -113.6}, "energy_without_thermal_terms_by_ωB97M-V_kJ_per_mol": -106.1}, "other_saddles_or_held_points": {"about": "These are the structures' own B3LYP-D4 energies, with no thermal terms, above the separate reactants. None is on the paths above.", "list": [{"between": ["intermediate 1", "an adduct"], "is_a_saddle": true, "energy_kJ_per_mol": -2.5, "changing_bonds_ang": ["Si–O 2.42"]}, {"between": ["the reactants' complex", "an adduct"], "is_a_saddle": false, "energy_kJ_per_mol": 6.8, "changing_bonds_ang": ["Si–O 3.37"]}, {"between": ["an adduct", "a side reaction's product"], "is_a_saddle": true, "energy_kJ_per_mol": 42.5, "changing_bonds_ang": ["Si–H 1.85", "H–H 1.03", "F–H 1.25", "O–H 1.21", "O–H 1.11"]}, {"between": ["the products' complex", "an adduct"], "is_a_saddle": true, "energy_kJ_per_mol": 72.3, "changing_bonds_ang": ["Si–H 1.58", "Si–F 1.83", "H–H 1.36", "F–H 1.54", "O–H 1.25", "O–H 1.18", "O–H 1.02"]}]}, "starts_in_the_search": 7782, "series": ["Si(GeH₃)–H, with H or F on the centre, in which what changes is the number of F groups on the centre", "SiH(GeH₃)F–H with each etchant"], "structures_ang": {"the separate cluster": ["F -0.662 1.178 1.840", "Si -0.801 -0.129 0.857", "Ge 0.796 0.071 -0.906", "H -0.567 -1.313 1.717", "H -2.202 -0.131 0.372", "H 0.481 1.301 -1.776", "H 2.213 0.217 -0.321", "H 0.741 -1.195 -1.783"], "held point 1": ["F 0.286 -3.307 0.697", "Si 0.282 -1.700 0.341", "Ge -1.899 -0.902 0.902", "H 1.369 -1.120 1.160", "F 0.840 1.405 -0.546", "O 0.413 1.958 1.948", "O 3.153 0.524 -1.296", "O -1.023 1.019 -2.304", "H 0.602 -1.623 -1.101", "H -2.073 0.589 0.564", "H -2.148 -1.100 2.411", "H -2.956 -1.713 0.124", "H 0.559 1.735 0.985", "H -0.521 1.753 2.104", "H 2.251 0.842 -1.007", "H 3.013 -0.392 -1.576", "H -1.832 0.868 -1.793", "H -0.317 1.165 -1.612"], "intermediate 1": ["F -2.615 -0.087 2.817", "Si -1.977 -0.254 1.197", "Ge 0.142 0.712 1.788", "H -2.156 -1.729 1.215", "F -1.335 -0.446 -0.546", "O 2.434 -0.305 -1.881", "O 0.588 -2.333 -1.144", "O 0.206 1.324 -1.878", "H -3.046 0.607 0.628", "H 1.345 -0.118 1.276", "H 0.319 2.123 1.171", "H 0.342 0.886 3.315", "H 1.696 0.352 -1.872", "H 2.974 -0.081 -1.108", "H -0.143 -1.729 -0.902", "H 1.310 -1.719 -1.401", "H 0.326 2.074 -1.275", "H -0.410 0.723 -1.401"], "saddle 1": ["F -3.022 0.317 1.853", "Si -1.528 -0.318 1.497", "Ge -0.275 1.647 0.986", "H 0.329 -1.176 1.166", "F -1.229 -0.969 2.967", "O 0.941 -1.403 -1.044", "O -1.066 -0.383 -2.451", "O 2.868 0.412 -1.207", "H -1.916 -1.342 0.513", "H 1.001 1.693 1.849", "H 0.140 1.636 -0.497", "H -1.100 2.924 1.253", "H 1.172 -2.336 -1.170", "H 0.567 -1.293 0.287", "H -1.161 0.497 -2.058", "H -0.313 -0.802 -1.933", "H 2.427 1.198 -0.853", "H 2.164 -0.305 -1.156"], "the products' complex": ["F 1.925 0.109 -0.633", "Si 0.458 0.846 -1.296", "Ge -0.120 1.786 0.839", "H -2.967 -0.403 -0.357", "F -0.987 1.574 -1.976", "O 2.045 -1.322 1.662", "O -0.278 -2.486 0.502", "O -0.102 -0.710 -1.671", "H 1.297 1.558 -2.295", "H 0.865 1.490 1.999", "H -0.249 3.331 0.776", "H -1.508 1.284 1.318", "H -3.491 -0.806 -0.733", "H 2.064 -0.764 0.853", "H 0.495 -2.182 1.023", "H 1.786 -0.707 2.366", "H -0.256 -1.901 -0.286", "H -0.976 -0.696 -2.090"]}, "run_times": ["search by a learned potential (OrbMol-v2) plus a model of solvation, 2 runs (10 to 18 atoms): 170 to 1,326 s each on 16 vCPUs (AMD EPYC, Intel Xeon).", "convergence of saddles, with the descents to their ends, by B3LYP-D4 in C-PCM water, in PySCF, 8 runs (18 atoms): 233 to 1,441 s each on 8 vCPUs (AMD EPYC, Intel Xeon).", "relaxation of the lowest candidates by B3LYP-D4 in C-PCM water, in PySCF, 3 runs (18 atoms): 191 to 373 s each on 8 vCPUs (AMD EPYC).", "vibrations by B3LYP-D4 in C-PCM water, in PySCF, 5 runs (18 atoms): 253 to 279 s each on 16 vCPUs (AMD EPYC, Intel Xeon).", "def2-TZVPD single points in PySCF, in four functionals in SMD water, and in ωB97M-V also in C-PCM and a vacuum, 12 runs (2 to 18 atoms): 5 to 377 s each on 4 vCPUs (AMD EPYC, Intel Xeon).", "search by a learned potential (OrbMol-v2) plus a model of solvation, 4 runs (2 to 8 atoms): 11 to 27 s each on 4 vCPUs (AMD EPYC).", "relaxation of the lowest candidates by B3LYP-D4 in C-PCM water, in PySCF, 5 runs (2 to 10 atoms): 12 to 149 s each on 4 vCPUs (AMD EPYC, Intel Xeon).", "vibrations by B3LYP-D4 in C-PCM water, in PySCF, 5 runs (2 to 10 atoms): 4 to 81 s each on 4 vCPUs (AMD EPYC, Intel Xeon)."]}